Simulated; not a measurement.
{"formula": "CuAsSe", "space_group": "Pnma", "property": "phonon-limited electrical resistivity", "method": {"name": "An attempt at harmonic phonons and their coupling to the electrons by linear response in r²SCAN, without spin–orbit coupling, and then at the Boltzmann equation, whose result our own script scales to the converged plasma energy", "program": "dft", "known_error": "In our tests it gave 0.35 to 1.6 times the measured resistivities of 37 compounds, and typically 0.85 times. Those runs had passed the checks that this one failed."}, "notes": ["The DFT code relaxed the crystal again in r²SCAN, where its volume is the same. Linear response gave its harmonic phonons and their coupling to the electrons, on a mesh that stands for a supercell 11 Å wide. The electrons' smearing of 0.4 eV, with which the phonons were calculated, can hide a weak charge-density wave. For the sums over the Fermi surface, the phonons and their coupling were interpolated onto a much denser mesh.", "The remaining notes are on the crystal's structure and ground state.", "r²SCAN puts Cu's and Ag's filled d levels too high, so such a compound's gap is typically 0.6 to 1.1 eV too narrow, and can close."], "caution": "Some of these results are doubtful; see the notes after them.", "structure": {"cell": {"a": 11.752, "b": 3.922, "c": 5.579}, "sites": [["Cu", "4c", 0.1681, 0.25, 0.0874], ["As", "4c", 0.0154, 0.25, 0.3589], ["Se", "4c", 0.3328, 0.25, 0.3414]], "relaxed_in": "r²SCAN", "starting_structure": "a calculated one from the Materials Project"}, "values": {"resistivity_300K_microohm_cm": null}, "ground_state": {"method": "r²SCAN", "program": "dft", "energy_above_hull_meV_per_atom": 0, "magnetic_order": "none"}, "notes_on_the_results": {"notes": ["No value is given. It is a semimetal or a poor metal, with a plasma energy of 1.0 eV in r²SCAN, whose few carriers depend too much on the functional and the mesh.", "The run's numbers follow all the same. They may be far off.", "By the Boltzmann equation, phonons give a perfect crystal 134 μΩ cm at 300 K, as the inverse of its mean conductivity. It is 303 along a, 78.4 along b and 158 along c.", "Carriers, in r²SCAN: a plasma energy of 0.95 eV, 0.08 states per eV per atom at the Fermi level, and a root mean square speed of 0.31 × 10⁶ m/s. The plasma energy is a root mean square over directions. It is 0.552 along a, 1.33 along b and 0.811 along c. The density of states is averaged over much less than 0.1 eV, and a mean over that range differs from it.", "Scattering: λ = 0.10, and λ_tr = 0.11 with each collision counted by how much it turns the current. Half of λ_tr comes from phonons under 9.3 meV. The lifetime, by Drude's formula, is 40.2 fs.", "In μΩ cm, the resistivity is 1207 λ_tr over the square of the plasma energy in eV, times 0.96 for how fully 300 K excites the phonons, and times 0.93 for the rest: the current favours the states that scatter least, and the bands change within kT of the Fermi level. With only the temperature and the phonons' excitation changed, as in Ziman's formula, it rises by 0.358% per K at 300 K, and falls to 24.2 μΩ cm at 77 K, where that formula errs high. Half of the resistivity at 77 K comes from phonons under 8.2 meV.", "The mean free path, weighted by the current, is 16.1 nm. A square wire 8 nm wide along b, the best of three directions at right angles, would have 159 μΩ cm, if its walls scatter every electron diffusely. That isn't converged, so it isn't among the values.", "By Drude's formula, the resistivity is scaled from the plasma energy on the Fermi surface's mesh to the converged one. The mean free path isn't scaled, and its change with the mesh isn't given. With an eighth of the points on the mesh for the Fermi surface, the resistivity comes out 5% higher, and changes by up to 7% along single directions, and the wire's differs by 55%. That is usually mostly the coarser mesh's own error, and no error bar. The full mesh's density of states is within 3% of the converged one. The phonons' own mesh wasn't refined. At q = (0, 0.5, 0), q = (0, 0.5, 0.5), q = (0.5, 0, 0), q = (0.5, 0, 0.5), q = (0.5, 0.5, 0) and q = (0.5, 0.5, 0.5) in the reciprocal axes of the cell that is given, where a distortion would double the primitive cell, the phonons are merely interpolated, so an instability there could be missed."]}, "run_times": {"this_property": ["r²SCAN single point, 2 runs (12 atoms): 18 s (32 k-points) and 80 s (324 k-points) on 4 vCPUs (Intel Xeon).", "r²SCAN relaxation (12 atoms, 140 k-points, 2 steps): 31 s on 4 vCPUs (Intel Xeon Platinum 8488C).", "r²SCAN DFPT electron–phonon coupling with its ground state, Boltzmann resistivity and Eliashberg equations (12 atoms, 162 k-points, 6-point q-mesh, 3,072-point fine k- and q-mesh): 58 min on 60 vCPUs (AMD EPYC).", "Together these used 58 vCPU-hours."]}}